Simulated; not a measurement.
{"formula": "Pd6AuAl2", "space_group": "Fmmm", "property": "orbital make-up of the electronic states", "method": {"name": "r²SCAN, with Löwdin's projections of the states", "program": "our DFT code", "known_error": "In our tests on 61 crystals, our DFT code and VASP agreed within 0.05 eV on a centre and 1 point on a share nine times in ten, but another choice of orbitals often changes a share by 10 to 60% of itself, and typically moves a centre by 0.1 eV, or by 0.3 for an early metal's d and 0.7 for a metal's p."}, "notes": ["Our DFT code projects the states on free atoms' orbitals, made orthogonal by Löwdin's method, and our own script averages over energy, so counts and shares are approximate.", "A shell's centre is the mean energy of the middle 80% of its filled states, over all its element's atoms, and its marks are the means around their 10% and 90% points. Its count includes its share of the bonds, so a formally empty shell has one too.", "Energies are from the Fermi level, and states are counted down to −12 eV, or −17 for Al 3p. A shell may have gaps between its marks, so its centre is a mean and needn't be a level. Weight in a distant band can pull a mark far out, and the centre too.", "Densities of states are of both spins, and are converged to about 5%, except beside narrow peaks and in dips. Those at the Fermi level are averaged over about 0.1 eV, so beside a steep edge they take in its tail.", "The rest of the states lies in shells that aren't named, such as most elements' outer s, or in no orbital, as between the atoms. Most metals' empty p shells aren't projected on, so their neighbours' counts and shares take in part of that weight.", "These states are calculated without spin–orbit coupling, which would split Au 5d."], "values": {"filled_shells": {"Pd 4d": {"electrons_per_atom": 9.4, "centre_eV": -2.85, "lower_mark_eV": -5.0, "upper_mark_eV": -1.1}, "Au 5d": {"electrons_per_atom": 9.6, "centre_eV": -4.76, "lower_mark_eV": -6.1, "upper_mark_eV": -1.8}, "Al 3p": {"electrons_per_atom": 2.0, "centre_eV": -4.28, "lower_mark_eV": -6.9, "upper_mark_eV": -1.1}}, "states_at_the_fermi_level_per_eV_per_atom": 0.35, "mean_states_per_eV_per_atom_in_ranges_from_the_fermi_level": {"−1.5 to 0 eV": 0.95, "−0.3 to 0 eV": 0.38, "0 to 0.3 eV": 0.34, "0 to 1.5 eV": 0.31}, "shares_at_the_fermi_level_percent": {"Pd 4d": 52, "Al 3p": 16, "Au 5d": 4, "the rest": 28}, "states_at_the_fermi_level_per_eV_per_atom_of_its_element": {"Pd 4d": 0.27, "Au 5d": 0.13, "Al 3p": 0.26}}, "structure": {"cell": {"a": 4.153, "b": 10.382, "c": 12.427}, "sites": [["Pd", "8h", 0, 0.3342, 0], ["Pd", "16m", 0, 0.1525, 0.1748], ["Au", "4a", 0, 0, 0], ["Al", "8i", 0, 0, 0.3422]], "relaxed_in": "r²SCAN", "starting_structure": "a calculated one from the Alexandria database"}, "ground_state": {"method": "r²SCAN", "program": "our DFT code", "energy_above_hull_meV_per_atom": 37, "magnetic_order": "none"}, "notes_on_the_results": {"notes": ["Within 1.5 eV of the Fermi level the density of states, per eV and atom and averaged over about 0.1 eV, is highest (1.93) at −1.45 eV. Within 1.5 eV of the Fermi level it is lowest (0.27) at +0.65 eV."]}, "run_times": {"this_property": ["Our DFT code, r²SCAN single point with density of states (9 atoms, 10×10×10 k-mesh, 18×18×18 k-mesh for the density of states): 27 s on 16 vCPUs (AMD EPYC)."]}}